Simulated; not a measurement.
{"formula": "Ca2Ir2O7", "space_group": "Fd-3m", "property": "magnetic ordering temperature, exchange couplings and magnons", "method": {"name": "r²SCAN linear response, with a classical Monte Carlo", "program": "The DFT code and UppASD 6.0.2"}, "notes": ["These values belong to the calculated collinear order, which may well not be the real one, and another order would have others.", "The spins are turned slightly, with all the electrons free to relax, and the energy is mapped on E = −Σ J e·e over pairs of unit vectors, so a positive J favours parallel spins.", "The model leaves out anisotropy, which can hold a collinear order against a small gain.", "The Curie–Weiss temperature is much rougher than an ordering temperature, and can have the wrong sign where couplings compete.", "A coupling's neighbours are the number of such pairs that an atom of its first site has, on average.", "The values leave out spin–orbit coupling.", "The remaining notes are on the crystal's structure and ground state.", "Without a U, r²SCAN can turn an insulating oxide or halide with moments into a metal.", "r²SCAN can give a metal moments that are too large, or that the real one lacks, and can choose the wrong order."], "caution": "Some of these results are doubtful; see the notes after them.", "values": {"curie_temperature_K": null, "mean_field_temperature_K": null, "curie_weiss_temperature_K": 11, "model_keeps_the_order": false, "magnon_bandwidth_meV": null, "mean_spins_with_what_they_induce_μB": {"Ir": 0.44}, "chief_couplings": [{"pair": "Ir–Ir", "distance_Å": 3.6, "neighbours": 6, "J_meV": -1.74}, {"pair": "Ir–Ir", "distance_Å": 6.24, "neighbours": 12, "J_meV": 0.51}, {"pair": "Ir–Ir", "distance_Å": 7.2, "neighbours": 6, "J_meV": 0.93}, {"pair": "Ir–Ir", "distance_Å": 7.2, "neighbours": 6, "J_meV": -0.22}, {"pair": "Ir–Ir", "distance_Å": 9.53, "neighbours": 24, "J_meV": 0.09}, {"pair": "Ir–Ir", "distance_Å": 10.81, "neighbours": 6, "J_meV": 0.14}, {"pair": "Ir–Ir", "distance_Å": 10.81, "neighbours": 12, "J_meV": -0.01}]}, "structure": {"origin_choice": 2, "cell": {"a": 10.189}, "sites": [["Ca", "16c", 0, 0, 0], ["Ir", "16d", 0.5, 0.5, 0.5], ["O", "8a", 0.125, 0.125, 0.125], ["O", "48f", 0.4279, 0.125, 0.125]], "relaxed_in": "r²SCAN", "starting_structure": "a calculated one from the Alexandria database"}, "ground_state": {"method": "r²SCAN", "program": "dft", "energy_above_hull_meV_per_atom": 0, "magnetic_order": "ferromagnetic"}, "notes_on_the_results": {"notes": ["No d or f shell in it has a moment of over 0.25 μB, so the model takes the atoms with the largest moments for its spins. Such moments needn't act as rigid spins, so its temperatures may be far off.", "An oxide or a halide without a gap is often a false metal, whose couplings can be far from the real crystal's.", "In this calculation it is a metal.", "All of one atom's couplings add up to: Ir +2.86 meV. The model fades them out between 12 and 24 Å, and each sum is of the faded ones, though the chief couplings are given whole.", "Cooled in UppASD, the model ends in a spiral or canted state, 1.5 meV per spin below this order. That gain is 50.7% of the cooled state's energy. In that state the Ir–Ir pairs at 3.60 Å that are parallel in this order have a mean cosine of −0.34, and the Ir–Ir pairs at 6.24 Å that are parallel in this order have a mean cosine of −0.10.", "In a classical Monte Carlo (UppASD) the cooled state orders at 5.3 K, against 23 K in mean field. Since that state isn't the collinear order that was calculated, neither of its temperatures is given as a value. Couplings from small turns may not hold so far from the calculated order, so they suggest only that turning some spins would lower it. Moments this small change their size as they turn, which the model leaves out, so the temperatures may be wrong by a factor of two or more.", "The response is on a k-mesh of 343 points, with a smearing of 0.1 eV.", "A metal's distant couplings converge slowly. In our test on 142 metals of up to 16 atoms, by the force theorem, a k-mesh 1.5 times as fine, with the couplings faded out by 36 Å, changed the mean-field temperature by a median 1%. It changed those stiffnesses and magnon speeds that we would give as values by a median 3%, and one in ten by over 14%, and it reversed the order's stability against small turns in 9 of the metals.", "The remaining notes are on the crystal's structure and ground state.", "The moments vanish in a run with spin–orbit coupling, so the magnetic order that is given may exist only without it."]}, "run_times": {"this_property": ["r²SCAN single point (22 atoms, 4×4×4 k-mesh, spin-polarised, light settings): 15 s on 4 vCPUs (AMD EPYC).", "r²SCAN single point with exchange couplings (22 atoms, 7×7×7 k-mesh, spin-polarised): 27 min on 8 vCPUs (Intel Xeon).", "UppASD, classical Heisenberg Monte Carlo temperature scan with the model's ground state (4 spins and 1,732 couplings per cell, supercells of some thousands of spins): 12 min on 2 vCPUs (AMD EPYC).", "Together these used 4.0 vCPU-hours."]}}